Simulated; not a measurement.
{"property": "hyperfine couplings of a paramagnetic defect, as ESR and ENDOR would see them", "host": "wurtzite AlN", "formula": "AlN", "defect": "Ga on a site of Al next to Ge on a site of Al", "symbol": "Ga_Al–Ge_Al", "charge": 0, "spin_S": "1/2", "method": "Every coupling is calculated by DFT, and not measured, in the plane-wave PAW program VASP 6.6.1 (a patched build), with the tensors as in Szász, Hornos, Marsman and Gali (Phys. Rev. B 88, 075202). Each is under its method's name: the screened hybrid HSE06; DD-PBE0, an unscreened hybrid with a share of 1/ε∞ = 0.236 of exact exchange (with ε∞ from r²SCAN in our DFT code); the meta-GGA r²SCAN; or the GGA PBEsol. With less exact exchange a trapped carrier tends to spread further. The cell has 160 sites, on r²SCAN's lattice from our DFT code, with the Γ point alone, a cutoff of 405 eV and the PAW files Al_GW, Ga_d_GW, Ge_d_GW and N. The starting structure and the spin came from an earlier search over sites, shapes and spins, in r²SCAN and HSE06 in our DFT code. HSE06 relaxed it at that spin, aiming at forces under 0.05 eV/Å. Each method was then made self-consistent at that one structure and spin, from HSE06's orbitals. To show the one k-point's error, which is probably smaller in the hybrids, PBEsol was also run on a 2×2×2 Monkhorst–Pack mesh. The contact term includes VASP's perturbative term for the core's polarisation at N, which VASP finds with a GGA's potential in every method. It leaves out the frozen core's polarisation at Al, Ga and Ge. The calculation is scalar-relativistic, with no spin–orbit coupling, and so has no g shift and no orbital term. It has no vibrations either. Nuclear spins, moments and abundances are from EasySpin's table, after Stone (IAEA INDC(NDS)-0658 and 0650).", "lab_check": "For nuclei other than transition-metal guests' own, the method passed its check against 73 measured couplings of 45 centres: HSE06's median error in a coupling's size was 7%, with 65 within 30%. DD-PBE0's was 7%, r²SCAN's 10% and PBEsol's 19%. HSE06's median error in 16 measured quadrupole couplings' sizes was 8%, and 58 of 71 centres had the point group of their source's model. Signs weren't checked, and many of the measured values were read from abstracts or from others' tables. Another 8 measured centres have no finished calculation.", "known_error": "In tests in HSE06 on a few centres, the largest coupling of the atom with the most spin changed by up to 7% in a cell twice as large (5 centres, in SiC, AlN, Si₃N₄ and HfO₂), by up to 3% with a higher cutoff and finer grids (9 centres), and by under 1% when relaxed further (10). In the first two of those tests, weaker couplings changed by up to 11% and 6%. All of those were at the Γ point. For five more centres in smaller cells of InGaZnO₄, In₂O₃ and ZnO, three of them at a mean-value point, the higher cutoff and finer grids changed none by over 4%. In narrower gaps the spin reaches further, and the errors are larger: for Se⁺ in Si, in PBEsol, 512 sites on a mesh changed the nearest Si's coupling by about 20%, and a weaker one by over a factor of two. Each PAW file was tested on a few small radicals or free ions, against all-electron X2C in PySCF in the same functional, with the coupling's operator by our own code. Each isotope below has VASP's error in a for the worst test with s-like spin, and for the worst with pure p or d spin, whose a comes from polarisation alone, where there was such a test. Those errors are percentages of the all-electron HSE06 value, and a positive one lies on the side away from zero. With p or d spin, much of r²SCAN's and PBEsol's difference from HSE06 in a is this error in the core's treatment, so b and the atoms' spins compare the functionals more fairly. The field gradients weren't tested in that way. Quadrupole couplings of B, Zn, Ga, Ge and In may be somewhat off. Searching 61 defects again, with three times the random moves, found a lower state at 7 of their 183 stable charges (4%).", "definitions": "Couplings are for H = S·A·I, with the state's whole spin S, and include the sign of the isotope's magnetic moment. The isotropic part a is the contact term. The axial part b is half of the dipolar principal value of largest size, so an axial tensor has a + 2b along its axis and a − b across it. At g = 2, 28.0 MHz splits a line by 1 mT. Vzz is the electric field gradient's principal value of largest size, and η is |Vxx − Vyy|/|Vzz|. In the methods other than HSE06, b and Vzz are from the principal values whose axes lie nearest to HSE06's. An atom's spin is the net spin, in electrons, of all the space that is nearer to it than to any other atom, so a vacancy's is shared among its neighbours. The parts by angular momentum are those within its PAW sphere, which misses much of a diffuse orbital and can take in some of a neighbour's. Places are in Å from the defect's middle. They and the axes are in the Cartesian frame of the primitive cell below. A small v is a vacancy.", "notes": ["In the search this charge was never the lowest, at any Fermi level in the gap, so it would be seen only out of equilibrium, as after light or irradiation.", "The quadrupole coupling of Al may be somewhat too small, through its PAW file."], "structure_in_HSE06": {"in_words": "One Ga lies on a 4-fold site of Al, with 4 N at 1.93 to 1.98 Å. One Ge lies on a 4-fold site of Al, with 4 N at 1.96 to 1.99 Å. Those two atoms are 3.21 Å apart.", "atoms_as_element_x_y_z_spin": ["Ga 0.00 -0.97 -1.28 0.00", "Ge 0.00 0.97 1.28 0.28", "N 0.00 0.85 -1.91 0.00", "N -1.58 -1.92 -1.89 0.00", "N 1.58 -1.92 -1.89 0.00", "N 0.00 -0.90 0.70 0.00", "N 1.68 1.69 0.52 0.15", "N -1.68 1.69 0.52 0.15", "N 0.00 0.74 3.25 0.13"]}, "spin_on_all_atoms_by_element": {"HSE06": {"Al": 0.18, "Ga": 0.0, "Ge": 0.28, "N": 0.54}, "DD-PBE0": {"Al": 0.18, "Ga": 0.0, "Ge": 0.27, "N": 0.54}, "r²SCAN": {"Al": 0.17, "Ga": 0.0, "Ge": 0.27, "N": 0.56}, "PBEsol": {"Al": 0.22, "Ga": 0.0, "Ge": 0.23, "N": 0.55}, "PBEsol on the mesh": {"Al": 0.19, "Ga": 0.0, "Ge": 0.26, "N": 0.55}}, "isotopes": {"⁷³Ge": {"I": "9/2", "γ/2π_MHz/T": -1.49, "Q_barn": -0.19, "natural_abundance_percent": 7.73, "tests_on_radicals": {"with s-like spin": {"all_electron_a_in_HSE06_MHz": -209, "VASP's_error_percent": {"HSE06": -3, "r²SCAN": -4, "PBEsol": 0}}, "with pure p spin": {"all_electron_a_in_HSE06_MHz": -60.2, "VASP's_error_percent": {"HSE06": -12, "r²SCAN": -18, "PBEsol": 1}}, "VASP's_error_in_b_in_HSE06_percent": -1}}, "⁶⁹Ga": {"I": "3/2", "γ/2π_MHz/T": 10.248, "Q_barn": 0.171, "natural_abundance_percent": 60.108, "tests_on_radicals": {"with s-like spin": {"all_electron_a_in_HSE06_MHz": 1783, "VASP's_error_percent": {"HSE06": -1, "r²SCAN": -3, "PBEsol": 0}}, "with pure p spin": {"all_electron_a_in_HSE06_MHz": -310, "VASP's_error_percent": {"HSE06": 22, "r²SCAN": 31, "PBEsol": 5}}, "VASP's_error_in_b_in_HSE06_percent": -2}}, "¹⁴N": {"I": "1", "γ/2π_MHz/T": 3.078, "Q_barn": 0.02044, "natural_abundance_percent": 99.632, "tests_on_radicals": {"with s-like spin": {"all_electron_a_in_HSE06_MHz": 127, "VASP's_error_percent": {"HSE06": 2, "r²SCAN": 13, "PBEsol": 5}}, "with pure p spin": {"all_electron_a_in_HSE06_MHz": 26.2, "VASP's_error_percent": {"HSE06": 6, "r²SCAN": 67, "PBEsol": 22}}, "VASP's_error_in_b_in_HSE06_percent": 3}}, "²⁷Al": {"I": "5/2", "γ/2π_MHz/T": 11.103, "Q_barn": 0.1466, "natural_abundance_percent": 100.0, "tests_on_radicals": {"with s-like spin": {"all_electron_a_in_HSE06_MHz": 640, "VASP's_error_percent": {"HSE06": -1, "r²SCAN": -5, "PBEsol": 0}}, "with pure p spin": {"all_electron_a_in_HSE06_MHz": -118, "VASP's_error_percent": {"HSE06": 4, "r²SCAN": 11, "PBEsol": -4}}, "VASP's_error_in_b_in_HSE06_percent": 0}}}, "about_the_shells": "No symmetry was imposed on the runs. The approximate point group has those of the crystal's operations that keep the nearby atoms within 0.07 Å (0.2 Å in a flexible network, if its bonds match), and the main spins and their couplings within 15%, in HSE06 or on a mesh if one was run. Spins and tensors are averaged over it, since the supercell and its k-point often have less symmetry than the defect. Where they split like nuclei by more than that, the group found is too low. A shell is the nuclei of one element that lie about as far from the defect's middle and whose principal values match within about 5% of the largest, by symmetry or by chance. Its values are their mean, and its place, neighbours and axis are those of one of them. Only the defect's own atoms, those with the most spin and the most strongly coupled are given, and none that lies nearly as close to the defect's image in the next cell. The values are for one frozen structure, whose spin can be gathered on fewer atoms than ESR finds. A real centre that hops or tunnels between like distortions shows their average, and one on another of the host's sites may differ.", "approximate_point_group": "Cs", "shells": [{"nucleus": "⁷³Ge", "count": 1, "role": "the defect's own and the one with the most spin in HSE06", "place_Å": "0.00 0.97 1.28", "neighbours": "4 N at 1.96 to 1.99 Å", "spin_on_each_atom": {"HSE06": 0.276, "DD-PBE0": 0.274, "r²SCAN": 0.272, "PBEsol": 0.232, "PBEsol on the mesh": 0.26}, "spin_in_its_sphere_in_HSE06": {"s": 0.144, "p": 0.039, "d": 0.013}, "isotropic_a_MHz": {"HSE06": -549, "DD-PBE0": -550, "r²SCAN": -544, "PBEsol": -511, "PBEsol on the mesh": -554}, "axial_b_MHz": {"HSE06": -8.58, "DD-PBE0": -8.47, "r²SCAN": -8.39, "PBEsol": -5.2, "PBEsol on the mesh": -6.13}, "principal_values_in_HSE06_MHz": [-566, -540, -540], "axis_of_b_in_HSE06": "0.00 0.94 0.33", "quadrupole_coupling_eQVzz/h_MHz": {"HSE06": 17.5, "DD-PBE0": 17.1, "r²SCAN": 15.9, "PBEsol": 7.69, "PBEsol on the mesh": 10.6}, "η_in_HSE06": 0.55}, {"nucleus": "⁶⁹Ga", "count": 1, "role": "the defect's own", "caution": "Some of these results are doubtful; see the notes after them.", "place_Å": "0.00 -0.97 -1.28", "from_the_nearest_atom_with_the_most_spin_Å": 3.21, "neighbours": "4 N at 1.93 to 1.98 Å", "spin_on_each_atom": {"HSE06": 0.0, "DD-PBE0": 0.001, "r²SCAN": 0.001, "PBEsol": 0.002, "PBEsol on the mesh": 0.001}, "isotropic_a_MHz": {"HSE06": 0.21, "DD-PBE0": 0.13, "r²SCAN": 2.29, "PBEsol": 9.64, "PBEsol on the mesh": 0.15}, "axial_b_MHz": {"HSE06": 0.25, "DD-PBE0": 0.25, "r²SCAN": 0.27, "PBEsol": 0.32, "PBEsol on the mesh": 0.31}, "principal_values_in_HSE06_MHz": [0.72, -0.12, 0.04], "axis_of_b_in_HSE06": "0.00 0.98 0.22", "quadrupole_coupling_eQVzz/h_MHz": {"HSE06": 10.0, "DD-PBE0": 10.0, "r²SCAN": 9.9, "PBEsol": 9.66, "PBEsol on the mesh": 9.28}, "η_in_HSE06": 0.4, "notes_on_the_results": {"caution": ["Between the one k-point and the mesh, PBEsol differs by over a third in this shell's largest hyperfine coupling, so every method is rough there."]}}, {"nucleus": "¹⁴N", "count": 2, "place_Å": "1.68 1.69 0.52", "from_the_nearest_atom_with_the_most_spin_Å": 1.97, "neighbours": "3 Al at 1.86 to 1.90 Å and 1 Ge at 1.97 Å", "spin_on_each_atom": {"HSE06": 0.146, "DD-PBE0": 0.146, "r²SCAN": 0.148, "PBEsol": 0.13, "PBEsol on the mesh": 0.143}, "spin_in_its_sphere_in_HSE06": {"s": 0.026, "p": 0.083}, "isotropic_a_MHz": {"HSE06": 79.1, "DD-PBE0": 79.2, "r²SCAN": 81.6, "PBEsol": 73.0, "PBEsol on the mesh": 71.2}, "core's_part_of_a_in_HSE06_MHz": -5.0, "axial_b_MHz": {"HSE06": 6.29, "DD-PBE0": 6.32, "r²SCAN": 6.43, "PBEsol": 5.34, "PBEsol on the mesh": 6.11}, "principal_values_in_HSE06_MHz": [91.7, 72.9, 72.8], "axis_of_b_in_HSE06": "0.86 0.09 -0.49", "quadrupole_coupling_eQVzz/h_MHz": {"HSE06": 1.44, "DD-PBE0": 1.44, "r²SCAN": 1.46, "PBEsol": 1.51, "PBEsol on the mesh": 1.37}, "η_in_HSE06": 0.13}, {"nucleus": "¹⁴N", "count": 1, "place_Å": "0.00 0.74 3.25", "from_the_nearest_atom_with_the_most_spin_Å": 1.99, "neighbours": "3 Al at 1.86 to 1.89 Å and 1 Ge at 1.99 Å", "spin_on_each_atom": {"HSE06": 0.131, "DD-PBE0": 0.131, "r²SCAN": 0.133, "PBEsol": 0.118, "PBEsol on the mesh": 0.129}, "spin_in_its_sphere_in_HSE06": {"s": 0.023, "p": 0.073}, "isotropic_a_MHz": {"HSE06": 72.0, "DD-PBE0": 72.0, "r²SCAN": 74.6, "PBEsol": 68.5, "PBEsol on the mesh": 69.0}, "core's_part_of_a_in_HSE06_MHz": -4.32, "axial_b_MHz": {"HSE06": 5.54, "DD-PBE0": 5.57, "r²SCAN": 5.68, "PBEsol": 4.77, "PBEsol on the mesh": 5.31}, "principal_values_in_HSE06_MHz": [83.0, 66.6, 66.3], "axis_of_b_in_HSE06": "0.00 -0.34 0.94", "quadrupole_coupling_eQVzz/h_MHz": {"HSE06": 1.42, "DD-PBE0": 1.42, "r²SCAN": 1.45, "PBEsol": 1.52, "PBEsol on the mesh": 1.35}, "η_in_HSE06": 0.27}, {"nucleus": "²⁷Al", "count": 1, "place_Å": "0.00 -1.05 3.74", "from_the_nearest_atom_with_the_most_spin_Å": 3.19, "neighbours": "4 N at 1.86 to 1.89 Å", "spin_on_each_atom": {"HSE06": 0.015, "DD-PBE0": 0.015, "r²SCAN": 0.014, "PBEsol": 0.015, "PBEsol on the mesh": 0.015}, "spin_in_its_sphere_in_HSE06": {"s": 0.002, "p": 0.004, "d": 0.002}, "isotropic_a_MHz": {"HSE06": 21.5, "DD-PBE0": 21.6, "r²SCAN": 21.9, "PBEsol": 22.8, "PBEsol on the mesh": 17.9}, "axial_b_MHz": {"HSE06": 2.09, "DD-PBE0": 2.09, "r²SCAN": 2.06, "PBEsol": 1.73, "PBEsol on the mesh": 2.09}, "principal_values_in_HSE06_MHz": [25.7, 19.6, 19.4], "axis_of_b_in_HSE06": "0.00 0.97 0.22", "quadrupole_coupling_eQVzz/h_MHz": {"HSE06": 1.82, "DD-PBE0": 1.82, "r²SCAN": 1.76, "PBEsol": 1.66, "PBEsol on the mesh": 1.74}, "η_in_HSE06": 0.52}, {"nucleus": "²⁷Al", "count": 2, "caution": "Some of these results are doubtful; see the notes after them.", "place_Å": "3.15 0.77 1.20", "from_the_nearest_atom_with_the_most_spin_Å": 3.16, "neighbours": "4 N at 1.86 to 1.90 Å", "spin_on_each_atom": {"HSE06": 0.01, "DD-PBE0": 0.01, "r²SCAN": 0.01, "PBEsol": 0.01, "PBEsol on the mesh": 0.009}, "spin_in_its_sphere_in_HSE06": {"s": 0.001, "p": 0.002, "d": 0.002}, "isotropic_a_MHz": {"HSE06": 13.3, "DD-PBE0": 13.5, "r²SCAN": 13.8, "PBEsol": 17.1, "PBEsol on the mesh": 8.72}, "axial_b_MHz": {"HSE06": 1.38, "DD-PBE0": 1.38, "r²SCAN": 1.37, "PBEsol": 1.17, "PBEsol on the mesh": 1.23}, "principal_values_in_HSE06_MHz": [16.1, 12.2, 11.7], "axis_of_b_in_HSE06": "0.26 -0.55 0.80", "quadrupole_coupling_eQVzz/h_MHz": {"HSE06": 2.05, "DD-PBE0": 2.05, "r²SCAN": 2.01, "PBEsol": 1.94, "PBEsol on the mesh": 2.0}, "η_in_HSE06": 0.57, "notes_on_the_results": {"caution": ["Between the one k-point and the mesh, PBEsol differs by over a third in this shell's largest hyperfine coupling, so every method is rough there."]}}, {"nucleus": "²⁷Al", "count": 2, "place_Å": "1.54 3.46 1.21", "from_the_nearest_atom_with_the_most_spin_Å": 2.93, "neighbours": "4 N at 1.89 to 1.91 Å", "spin_on_each_atom": {"HSE06": 0.031, "DD-PBE0": 0.031, "r²SCAN": 0.026, "PBEsol": 0.023, "PBEsol on the mesh": 0.028}, "spin_in_its_sphere_in_HSE06": {"s": -0.001, "d": 0.003}, "isotropic_a_MHz": {"HSE06": -10.3, "DD-PBE0": -10.2, "r²SCAN": -11.5, "PBEsol": -6.18, "PBEsol on the mesh": -6.34}, "axial_b_MHz": {"HSE06": 1.65, "DD-PBE0": 1.65, "r²SCAN": 1.4, "PBEsol": 1.28, "PBEsol on the mesh": 1.63}, "principal_values_in_HSE06_MHz": [-12.0, -11.9, -7.03], "axis_of_b_in_HSE06": "0.76 0.58 -0.29", "quadrupole_coupling_eQVzz/h_MHz": {"HSE06": -1.74, "DD-PBE0": -1.73, "r²SCAN": -1.71, "PBEsol": -1.66, "PBEsol on the mesh": -1.59}, "η_in_HSE06": 0.28}, {"nucleus": "¹⁴N", "count": 1, "caution": "Some of these results are doubtful; see the notes after them.", "place_Å": "0.00 -1.04 5.63", "from_the_nearest_atom_with_the_most_spin_Å": 4.8, "neighbours": "4 Al at 1.88 to 1.89 Å", "spin_on_each_atom": {"HSE06": 0.01, "DD-PBE0": 0.01, "r²SCAN": 0.011, "PBEsol": 0.012, "PBEsol on the mesh": 0.013}, "spin_in_its_sphere_in_HSE06": {"s": 0.003, "p": 0.004}, "isotropic_a_MHz": {"HSE06": 8.71, "DD-PBE0": 8.74, "r²SCAN": 9.57, "PBEsol": 12.3, "PBEsol on the mesh": 7.52}, "core's_part_of_a_in_HSE06_MHz": -0.1, "axial_b_MHz": {"HSE06": 0.32, "DD-PBE0": 0.32, "r²SCAN": 0.35, "PBEsol": 0.28, "PBEsol on the mesh": 0.47}, "principal_values_in_HSE06_MHz": [9.35, 8.41, 8.38], "axis_of_b_in_HSE06": "0.00 -0.62 0.78", "quadrupole_coupling_eQVzz/h_MHz": {"HSE06": -0.15, "DD-PBE0": -0.15, "r²SCAN": -0.15, "PBEsol": -0.11, "PBEsol on the mesh": -0.17}, "η_in_HSE06": 0.85, "notes_on_the_results": {"caution": ["Between the one k-point and the mesh, PBEsol differs by over a third in this shell's largest hyperfine coupling, so every method is rough there."]}}], "agreement_between_methods": {"about": "Each is against HSE06. The overlap is 1 − Σ|s − s′|/Σ(|s| + |s′|) over all atoms, and is 1 where their spins are the same. The counts and the mean are over the shells above that have a principal value of 5 MHz or more in HSE06, and the mean is of the changes' sizes, in the principal value whose axis lies nearest to that of HSE06's largest. DD-PBE0 has nearly HSE06's share of exact exchange in this host, so their agreement is little test.", "DD-PBE0": {"overlap_of_the_atoms'_spins": 1.0, "shells_with_the_same_sign_of_a": "7 of 7", "same_strongest_shell": true, "mean_change_in_the_largest_principal_value_percent": 0}, "r²SCAN": {"overlap_of_the_atoms'_spins": 0.98, "shells_with_the_same_sign_of_a": "7 of 7", "same_strongest_shell": true, "mean_change_in_the_largest_principal_value_percent": 4}, "PBEsol": {"overlap_of_the_atoms'_spins": 0.89, "shells_with_the_same_sign_of_a": "7 of 7", "same_strongest_shell": true, "mean_change_in_the_largest_principal_value_percent": 17}}, "host_crystal": {"space_group": "P6_3mc", "primitive_cell_Å": ["3.1071 0.0000 0.0000", "-1.5536 2.6908 0.0000", "0.0000 0.0000 4.9789"], "supercell_matrix": [[-4, 0, 0], [1, -2, 2], [2, 5, 0]], "nearest_image_Å": 12.4}, "run_times": ["a rough start in PBEsol or PBEsol+U, an HSE06 relaxation, and the couplings in HSE06 and then in the three other methods, and in PBEsol on a mesh, in VASP (160 atoms): 5,941 s on 16 vCPUs (Intel Xeon)."]}